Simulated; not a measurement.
{"formula": "K2Hf(BO3)2", "space_group": "R-3m", "property": "orbital make-up of the electronic states", "method": {"name": "r²SCAN, with Löwdin's projections of the states", "program": "our DFT code", "known_error": "In our tests on 61 crystals, our DFT code and VASP agreed within 0.05 eV on a centre and 1 point on a share nine times in ten, but another choice of orbitals often changes a share by 10 to 60% of itself, and typically moves a centre by 0.1 eV, or by 0.3 for an early metal's d and 0.7 for a metal's p."}, "notes": ["Our DFT code projects the states on free atoms' orbitals, made orthogonal by Löwdin's method, and our own script averages over energy, so counts and shares are approximate.", "A shell's centre is the mean energy of the middle 80% of its filled states, over all its element's atoms, and its marks are the means around their 10% and 90% points. Its count includes its share of the bonds, so a formally empty shell has one too.", "What a shell has below the lowest energy that is counted, as in the 2s bands of N, O and F, is left out, so its count can be short.", "Energies are from the valence-band top, and states are counted down to −12 eV, or −17 for K 3p. A shell may have gaps between its marks, so its centre is a mean and needn't be a level. Weight in a distant band can pull a mark far out, and the centre too.", "The shares of the highest filled and the lowest empty state are means over any states that are degenerate with them. Those within 0.3 eV can differ, since a flatter band nearby can outweigh that state.", "The rest of the states lies in shells that aren't named, such as most elements' outer s, or in no orbital, as between the atoms. Most metals' empty p shells aren't projected on, so their neighbours' counts and shares take in part of that weight.", "These states are calculated without spin–orbit coupling, which would split Hf 5d.", "The remaining notes are on the crystal's structure and ground state.", "The gap in r²SCAN is typically 20 to 30% too narrow, by our tests."], "values": {"filled_shells": {"K 3p": {"electrons_per_atom": 6.0, "centre_eV": -11.96, "lower_mark_eV": -12.1, "upper_mark_eV": -11.7}, "Hf 5d": {"electrons_per_atom": 1.7, "centre_eV": -3.99, "lower_mark_eV": -6.6, "upper_mark_eV": -1.9}, "B 2p": {"electrons_per_atom": 1.0, "centre_eV": -4.65, "lower_mark_eV": -5.8, "upper_mark_eV": -3.3}, "O 2p": {"electrons_per_atom": 5.0, "centre_eV": -2.95, "lower_mark_eV": -6.1, "upper_mark_eV": -0.9}}, "shares_within_0.3_eV_of_the_valence_band_top_percent": {"O 2p": 99, "the rest": 1}, "shares_within_0.3_eV_of_the_conduction_band_bottom_percent": {"Hf 5d": 68, "B 2p": 20, "O 2p": 3, "the rest": 9}, "shares_of_the_highest_filled_state_percent": {"O 2p": 100}, "shares_of_the_lowest_empty_state_percent": {"Hf 5d": 66, "B 2p": 22, "O 2p": 1, "the rest": 11}}, "structure": {"cell": {"a": 5.273, "c": 17.444}, "sites": [["K", "6c", 0, 0, 0.2098], ["Hf", "3a", 0, 0, 0], ["B", "6c", 0, 0, 0.4034], ["O", "18h", 0.1507, 0.8493, 0.596]], "relaxed_in": "r²SCAN", "starting_structure": "a calculated one, made by putting other elements into a structure from the Materials Project or the Crystallography Open Database and relaxing it with the learned potential PET-OMat"}, "ground_state": {"method": "r²SCAN", "program": "our DFT code", "energy_above_hull_meV_per_atom": 0, "magnetic_order": "none"}, "notes_on_the_results": {"notes": ["The highest energy at which K 3p holds most of the states is −11.69 eV, and the next band begins 1.00 eV above that."]}, "run_times": {"this_property": ["Our DFT code, r²SCAN single point with density of states (11 atoms, 6×6×6 k-mesh, 13×13×13 k-mesh for the density of states): 15 s on 16 vCPUs (Intel Xeon)."]}}